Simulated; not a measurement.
{"material": "amorphous SiO₂/largely crystalline HfO₂ with an oxide layer of U", "family": "dipole layers between amorphous silica and largely crystalline hafnia", "design": {"dopant": "U", "codopant": null, "share": 50}, "added_cations_1e14_per_cm2": {"U": 7.26}, "method": "Learned potentials made this structure. NEP89 quenched the two films, and PET-MAD relaxed them, and then, with every mass set to 25 u, melted the middle of the stack at 5000 K, held it at 3200 K for 4.5 ps, cooled it to 1400 K in 9 ps and then to 100 K, and relaxed it. r²SCAN at 500 eV (PAW, Γ point, dipole correction) then relaxed it for up to 12 steps, towards 0.12 eV/Å. Atoms tagged 0 stayed where the potentials put them, and those tagged 2 moved as one body. The undoped stacks' and crystalline oxides' values were calculated beforehand in the DFT code, with the same PAW files. A threshold shift is the vacuum step of a blank, which is the same stack with a layer of HfO₂, less this stack's.", "check_against_measurements": "This method missed its check: for six elements, differences between mean shifts were 0.32 V off, where 0.25 was allowed and predicting no change gives 0.44. That supports a large change's direction, and not its size. The other quantities are unchecked. No measured shift was compared for U.", "limits": "There is no silicon channel, gate metal or fixed charge, and the layer was put at the interface by hand. The potentials have no explicit long-range electrostatics. PET-MAD's energies favour large dipoles more than r²SCAN's do, so it probably exaggerates differences between layers. The slab's free faces can set its gap. The melt's height is fixed by an assumed volume for each oxide, which the added thickness mostly repeats.", "note": "This is one small glass. Its step scatters from glass to glass by 0.6 to 1.2 V, depending on the layer, so only the mean of many is a prediction. A state's shares are as the DFT code divides it among the atoms, and another division would give other shares.", "zero_of_the_shifts": "The blank only adds HfO₂ to HfO₂, which should shift nothing, yet its vacuum step lies 0.26 ± 0.05 V from that of the stack with no layer, for an unknown cause. So the zero of these shifts is unsure by about that much, and those from the blank were mostly more negative than the measured ones.", "threshold_shift_of_all_cells_V": {"mean": -0.264, "standard_error": 0.067, "cells": 119, "mean_from_the_stack_with_no_layer": -0.005}, "r2SCAN": {"vacuum_step_hafnia_less_silica_eV": -1.266, "slab_gap_eV": 1.832, "highest_filled_state_shares": {"O": 0.78, "Si": 0.01, "Hf": 0.01, "U": 0.2}, "lowest_empty_state_shares": {"O": 0.08, "Si": 0.0, "Hf": 0.0, "U": 0.92}, "threshold_shift_V": -0.029, "largest_force_left_eV_per_angstrom": 0.078, "dopants": {"U": {"effective_coordination_number": 4.38, "oxygen_bond_angstrom": 2.015, "share_of_its_oxygens_on_Si": 0.21, "share_of_its_oxygens_on_Hf": 0.53}}, "Si_O_Si_bridges": 43, "oxygens_on_one_Si": 10, "O_O_bonds": 0}, "structure_from_the_learned_potentials": {"cell_angstrom": [10.5, 10.5, 31.0], "elements": "O O Si O O O O Si O O O Si O O O Si O Si Si O O O O O O O Si O Si Si O O O Si O O Si O Si O Si O O O O Si O O Si O Si O O O O Si O O Si O O Si Si O O Si Si O Si Si O O O O Hf O O O O O O O O O Hf Hf O Hf Hf O O Hf O Hf O O O Hf O Hf Hf O O O O O O Hf Hf O O O Hf Hf O O Hf O Hf O O Hf O O O Hf O O O O Hf Hf O Hf O O O Hf O O O O Hf Hf U U U O U O O O O O O O O O U O O O U O O O O U O O O U O O O O", "tags": "10001001100001100100101100100110101011111001100111110011100001001111001122121112221222121112211211212121222122111212121122221221111222112111212111111111111111111111111111111111", "positions_angstrom": [[6.204, 9.107, 10.087], [10.329, 9.98, 5.667], [3.38, 1.358, 6.37], [6.757, 5.049, 8.564], [0.79, 9.286, 10.094], [6.169, 8.656, 5.867], [4.841, 9.188, 8.049], [1.933, 9.621, 11.195], [7.549, 1.199, 10.22], [3.032, 5.545, 5.442], [8.821, 7.913, 5.743], [7.364, 7.682, 6.41], [7.902, 3.769, 6.595], [8.19, 7.564, 10.672], [2.706, 2.605, 10.205], [0.332, 0.782, 6.485], [10.494, 8.426, 7.775], [4.0, 2.166, 9.373], [10.331, 9.633, 8.864], [9.469, 2.91, 8.591], [7.141, 7.898, 13.134], [4.723, 3.605, 9.191], [8.189, 1.43, 17.326], [3.417, 9.381, 10.479], [10.488, 4.592, 6.887], [1.016, 7.548, 5.476], [1.998, 3.988, 10.69], [3.54, 8.05, 6.104], [9.413, 3.357, 7.03], [4.395, 5.443, 12.079], [0.206, 9.703, 14.398], [0.295, 0.471, 8.089], [1.103, 3.365, 11.904], [10.304, 8.426, 6.145], [3.002, 5.081, 11.298], [1.853, 0.997, 6.05], [0.627, 8.278, 13.684], [8.606, 9.748, 12.032], [1.107, 2.051, 16.869], [7.664, 4.501, 16.31], [0.507, 1.86, 11.876], [9.912, 2.078, 6.163], [6.963, 6.157, 6.106], [7.501, 3.603, 10.34], [1.127, 4.641, 9.451], [3.625, 4.202, 6.208], [1.872, 6.428, 7.607], [1.7, 8.665, 12.479], [7.616, 8.529, 9.472], [5.606, 5.257, 11.0], [6.118, 4.314, 9.826], [10.122, 1.502, 13.18], [3.558, 1.579, 7.977], [3.666, 2.724, 5.518], [2.382, 2.955, 16.503], [4.781, 9.77, 9.614], [9.876, 9.317, 18.231], [4.324, 0.111, 5.903], [2.386, 6.914, 6.124], [5.187, 4.408, 6.575], [7.48, 7.823, 8.01], [8.467, 8.107, 12.188], [4.714, 9.126, 6.448], [2.556, 3.998, 7.431], [9.762, 1.972, 10.848], [10.012, 0.644, 14.574], [8.544, 2.432, 9.874], [8.097, 4.644, 19.526], [6.7, 4.818, 6.952], [1.29, 4.928, 7.843], [9.823, 7.633, 12.89], [8.765, 9.664, 9.24], [6.482, 5.787, 25.494], [1.231, 8.541, 23.733], [2.816, 3.247, 20.348], [1.223, 5.813, 23.542], [9.481, 7.156, 16.682], [6.614, 6.826, 17.73], [8.098, 9.637, 20.157], [4.735, 8.542, 23.722], [4.734, 0.567, 23.537], [6.482, 0.536, 25.489], [6.632, 4.665, 21.797], [2.979, 5.788, 25.488], [9.984, 9.66, 24.031], [8.23, 1.824, 25.126], [1.734, 0.586, 17.284], [8.23, 7.072, 25.124], [1.435, 0.56, 21.443], [6.412, 9.862, 21.963], [3.195, 1.788, 21.644], [4.731, 1.825, 25.12], [4.73, 3.291, 23.731], [8.05, 0.638, 21.435], [7.082, 2.6, 13.059], [9.981, 8.225, 25.558], [6.2, 9.72, 15.466], [6.585, 3.257, 20.009], [6.479, 8.228, 25.545], [10.114, 3.571, 19.615], [4.731, 7.077, 25.115], [4.861, 4.546, 16.737], [6.479, 2.978, 25.555], [10.012, 10.286, 21.792], [1.227, 3.288, 23.73], [9.978, 5.783, 25.494], [8.237, 8.537, 23.733], [4.694, 6.496, 17.152], [9.976, 4.407, 24.024], [9.978, 2.976, 25.551], [3.01, 7.049, 21.393], [9.893, 4.762, 21.665], [8.236, 5.92, 21.331], [2.978, 4.409, 24.024], [4.68, 4.214, 20.062], [2.985, 8.227, 25.545], [4.673, 0.378, 21.466], [9.985, 0.535, 25.503], [4.282, 2.638, 17.217], [10.21, 5.108, 17.983], [2.979, 2.977, 25.551], [2.984, 9.66, 24.02], [8.237, 0.562, 23.546], [4.732, 5.812, 23.538], [10.061, 7.437, 21.564], [1.23, 1.824, 25.123], [2.986, 0.536, 25.487], [6.204, 1.754, 21.248], [4.685, 9.806, 19.758], [6.037, 2.463, 18.326], [8.316, 5.756, 17.679], [6.481, 4.409, 24.025], [8.228, 3.284, 23.731], [1.228, 7.074, 25.122], [5.977, 10.361, 12.769], [0.162, 1.64, 15.627], [8.229, 5.812, 23.542], [1.321, 6.099, 21.306], [2.634, 6.074, 17.271], [2.996, 9.817, 22.0], [1.227, 0.566, 23.542], [8.56, 2.279, 20.382], [6.488, 9.66, 24.02], [4.633, 5.91, 21.295], [5.298, 8.394, 13.807], [6.878, 0.589, 16.504], [0.872, 6.781, 17.002], [6.426, 7.194, 21.285], [3.108, 9.955, 18.081], [7.225, 5.41, 13.793], [5.738, 2.467, 15.525], [1.095, 7.233, 14.804], [4.819, 6.836, 19.424], [4.856, 0.89, 9.919], [3.762, 9.101, 14.388], [2.954, 4.612, 21.948], [8.391, 0.527, 14.679], [8.393, 7.119, 19.574], [6.236, 4.31, 14.802], [4.65, 4.45, 13.341], [4.404, 6.998, 12.482], [3.371, 1.954, 18.918], [7.599, 0.938, 12.412], [5.226, 6.778, 15.258], [0.183, 2.54, 18.072], [4.304, 8.509, 17.541], [1.515, 9.911, 19.801], [10.061, 8.639, 19.888], [1.418, 4.65, 19.885], [1.589, 0.671, 11.638], [4.545, 0.612, 16.95], [6.358, 8.301, 19.507], [0.884, 7.135, 19.413], [1.789, 8.57, 17.174], [0.886, 2.312, 20.674], [6.797, 9.441, 18.051]]}, "structure_after_r2SCAN": {"cell_angstrom": [10.5, 10.5, 31.0], "elements": "O O Si O O O O Si O O O Si O O O Si O Si Si O O O O O O O Si O Si Si O O O Si O O Si O Si O Si O O O O Si O O Si O Si O O O O Si O O Si O O Si Si O O Si Si O Si Si O O O O Hf O O O O O O O O O Hf Hf O Hf Hf O O Hf O Hf O O O Hf O Hf Hf O O O O O O Hf Hf O O O Hf Hf O O Hf O Hf O O Hf O O O Hf O O O O Hf Hf O Hf O O O Hf O O O O Hf Hf U U U O U O O O O O O O O O U O O O U O O O O U O O O U O O O O", "tags": "10001001100001100100101100100110101011111001100111110011100001001111001122121112221222121112211211212121222122111212121122221221111222112111212111111111111111111111111111111111", "positions_angstrom": [[6.221, 9.1, 10.083], [10.329, 9.98, 5.667], [3.38, 1.358, 6.37], [6.757, 5.049, 8.564], [0.784, 9.267, 10.092], [6.169, 8.656, 5.867], [4.841, 9.188, 8.049], [1.953, 9.624, 11.153], [7.538, 1.205, 10.16], [3.032, 5.545, 5.442], [8.821, 7.913, 5.743], [7.364, 7.682, 6.41], [7.902, 3.769, 6.595], [8.231, 7.534, 10.634], [2.713, 2.622, 10.2], [0.332, 0.782, 6.485], [10.494, 8.426, 7.775], [4.004, 2.166, 9.371], [10.331, 9.633, 8.864], [9.469, 2.91, 8.591], [7.262, 7.793, 13.113], [4.723, 3.605, 9.191], [8.449, 1.198, 17.282], [3.424, 9.38, 10.44], [10.488, 4.592, 6.887], [1.016, 7.548, 5.476], [2.005, 4.004, 10.688], [3.54, 8.05, 6.104], [9.413, 3.357, 7.03], [4.411, 5.472, 12.077], [0.223, 9.636, 14.38], [0.295, 0.471, 8.089], [1.078, 3.365, 11.876], [10.304, 8.426, 6.145], [3.004, 5.08, 11.337], [1.853, 0.997, 6.05], [0.704, 8.25, 13.631], [8.684, 9.69, 12.016], [1.327, 1.955, 16.718], [7.878, 4.518, 16.131], [0.517, 1.854, 11.83], [9.912, 2.078, 6.163], [6.963, 6.157, 6.106], [7.498, 3.622, 10.342], [1.134, 4.654, 9.454], [3.625, 4.202, 6.208], [1.872, 6.428, 7.607], [1.767, 8.69, 12.456], [7.631, 8.521, 9.463], [5.597, 5.287, 10.976], [6.111, 4.321, 9.823], [10.159, 1.436, 13.133], [3.558, 1.579, 7.977], [3.666, 2.724, 5.518], [2.573, 2.874, 16.28], [4.8, 9.771, 9.602], [10.114, 9.216, 18.126], [4.324, 0.111, 5.903], [2.386, 6.914, 6.124], [5.187, 4.408, 6.575], [7.48, 7.823, 8.01], [8.548, 8.042, 12.149], [4.714, 9.126, 6.448], [2.556, 3.998, 7.431], [9.702, 1.955, 10.874], [10.075, 0.599, 14.537], [8.524, 2.455, 9.852], [8.344, 4.561, 19.373], [6.7, 4.818, 6.952], [1.29, 4.928, 7.843], [9.922, 7.575, 12.83], [8.768, 9.667, 9.238], [6.748, 5.719, 25.357], [1.498, 8.473, 23.597], [3.069, 3.19, 20.208], [1.489, 5.745, 23.405], [9.713, 7.077, 16.594], [6.845, 6.777, 17.644], [8.377, 9.569, 20.03], [5.002, 8.474, 23.585], [5.0, 0.499, 23.4], [6.748, 0.468, 25.353], [6.901, 4.563, 21.655], [3.245, 5.72, 25.351], [10.25, 9.592, 23.894], [8.496, 1.756, 24.99], [1.997, 0.483, 17.015], [8.496, 7.004, 24.987], [1.703, 0.517, 21.327], [6.672, 9.769, 21.798], [3.474, 1.714, 21.468], [4.998, 1.757, 24.984], [4.996, 3.223, 23.594], [8.308, 0.57, 21.305], [7.088, 2.531, 12.939], [10.247, 8.157, 25.422], [6.389, 9.594, 15.424], [6.831, 3.166, 19.852], [6.745, 8.16, 25.409], [10.369, 3.479, 19.501], [4.997, 7.009, 24.978], [5.086, 4.475, 16.597], [6.745, 2.91, 25.418], [10.278, 10.212, 21.646], [1.493, 3.22, 23.594], [10.245, 5.715, 25.357], [8.504, 8.469, 23.596], [4.92, 6.423, 17.084], [10.243, 4.339, 23.887], [10.244, 2.908, 25.414], [3.255, 6.973, 21.254], [10.146, 4.669, 21.517], [8.495, 5.832, 21.213], [3.244, 4.341, 23.887], [4.948, 4.153, 19.906], [3.251, 8.159, 25.408], [4.931, 0.287, 21.334], [10.251, 0.467, 25.366], [4.449, 2.584, 17.029], [10.451, 5.01, 17.813], [3.245, 2.909, 25.414], [3.25, 9.592, 23.883], [8.503, 0.494, 23.409], [4.999, 5.744, 23.401], [10.318, 7.335, 21.458], [1.496, 1.756, 24.986], [3.252, 0.468, 25.351], [6.464, 1.665, 21.086], [4.899, 9.734, 19.605], [6.254, 2.339, 18.165], [8.532, 5.683, 17.557], [6.748, 4.341, 23.888], [8.494, 3.216, 23.594], [1.494, 7.006, 24.986], [6.097, 10.303, 12.746], [0.28, 1.604, 15.542], [8.495, 5.744, 23.405], [1.57, 6.016, 21.175], [2.865, 5.964, 17.117], [3.252, 9.751, 21.857], [1.493, 0.498, 23.405], [8.804, 2.194, 20.222], [6.754, 9.592, 23.883], [4.873, 5.836, 21.17], [5.444, 8.374, 13.805], [6.998, 0.565, 16.47], [1.087, 6.648, 16.869], [6.668, 7.098, 21.171], [3.308, 9.848, 17.958], [7.431, 5.203, 13.547], [5.916, 2.376, 15.428], [1.243, 7.204, 14.725], [5.037, 6.805, 19.302], [4.858, 0.89, 9.92], [3.899, 9.054, 14.4], [3.218, 4.541, 21.805], [8.449, 0.543, 14.639], [8.632, 7.054, 19.468], [6.383, 4.289, 14.674], [4.714, 4.49, 13.343], [4.438, 7.028, 12.496], [3.539, 1.946, 18.72], [7.705, 0.898, 12.346], [5.493, 6.686, 15.182], [0.489, 2.425, 17.989], [4.503, 8.436, 17.325], [1.791, 9.908, 19.641], [10.322, 8.57, 19.79], [1.664, 4.581, 19.74], [1.602, 0.681, 11.563], [4.712, 0.534, 16.819], [6.624, 8.233, 19.426], [1.131, 7.057, 19.277], [2.002, 8.455, 17.111], [1.138, 2.272, 20.596], [7.014, 9.374, 17.982]]}, "run_times": ["melt and quench of 2 cells with the learned potential PET-MAD, 64 runs (176 atoms): 2,322 to 5,152 s each on 4 vCPUs (AMD EPYC, Intel Xeon).", "r²SCAN relaxation, 127 runs (176 atoms): 468 to 9,899 s each on 16 vCPUs (AMD EPYC, Intel Xeon).", "HSE06 single point, 4 runs (176 atoms): 691 to 1,403 s each on 16 vCPUs (AMD EPYC, Intel Xeon)."]}